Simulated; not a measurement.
{"material": "amorphous SiO₂/largely crystalline HfO₂ with an oxide layer of Tm, at 3.6×10¹⁴ cations/cm²", "family": "thinner and thicker dipole layers between amorphous silica and largely crystalline hafnia", "design": {"dopant": "Tm", "codopant": null, "share": 50, "cations": 4}, "added_cations_1e14_per_cm2": {"Tm": 3.63}, "method": "Learned potentials made this structure. NEP89 quenched the two films, and PET-MAD relaxed them, and then, with every mass set to 25 u, melted the middle of the stack at 5000 K, held it at 3200 K for 4.5 ps, cooled it to 1400 K in 9 ps and then to 100 K, and relaxed it. r²SCAN in our DFT code at 500 eV (PAW, Γ point, dipole correction) then relaxed it for up to 12 steps, towards 0.12 eV/Å. Atoms tagged 0 stayed where the potentials put them, and those tagged 2 moved as one body. The undoped stacks' and crystalline oxides' values were calculated beforehand in our DFT code, with the same PAW files. A threshold shift is the vacuum step of a blank, which is the same stack with a layer of HfO₂, less this stack's. The learned potential is poor for open 4f shells, so it melted Lu in place of Tm, and only the DFT relaxation tells the two apart. There Tm is trivalent, with its 4f electrons held in the core, so their levels are left out of the gap. The blank's layer has as many cations as this one. What HSE06 adds to the blank is taken from a blank with eight. No cell was tested for whether bonds still join the silica to the hafnia.", "check_against_measurements": "At this dose the method failed its check. With La, Al and Y, mean shifts from the blank were 0.165 V off, where predicting no shift gives 0.166, though the three came out in the measured order. From the stack with no layer, which wasn't the check's zero, they were 0.05 V off. The measured values were interpolated or scaled from other doses, and the other elements and quantities are unchecked at this one. No measured shift was compared for Tm.", "limits": "There is no silicon channel, gate metal or fixed charge, and the layer was put at the interface by hand. The potentials have no explicit long-range electrostatics. PET-MAD's energies favour large dipoles more than r²SCAN's do, so it probably exaggerates differences between layers. The slab's free faces can set its gap. The melt's height is fixed by an assumed volume for each oxide, which the added thickness mostly repeats.", "note": "This is one small glass. Its step scatters from glass to glass by 0.6 to 1.2 V, depending on the layer, so only the mean of many is a prediction. A state's shares are as our DFT code divides it among the atoms, and another division would give other shares.", "caution": "Some of these results are doubtful; see the notes after them.", "zero_of_the_shifts": "The blank only adds HfO₂ to HfO₂, which should shift nothing, yet its vacuum step lies 0.21 ± 0.05 V from that of the stack with no layer, for an unknown cause. So the zero of these shifts is unsure by about that much, and those from the blank were mostly more negative than the measured ones. This layer's mean shift is negative from the blank and positive from the stack with no layer, so the calculation doesn't show which way it moves a threshold.", "threshold_shift_of_all_cells_V": {"mean": -0.012, "standard_error": 0.068, "cells": 128, "mean_from_the_stack_with_no_layer": 0.201}, "r2SCAN": {"vacuum_step_hafnia_less_silica_eV": 0.51, "slab_gap_eV": 3.555, "highest_filled_state_shares": {"O": 0.95, "Si": 0.0, "Hf": 0.05, "Tm": 0.0}, "lowest_empty_state_shares": {"O": 0.67, "Si": 0.28, "Hf": 0.02, "Tm": 0.03}, "threshold_shift_V": -1.78, "largest_force_left_eV_per_angstrom": 0.063, "dopants": {"Tm": {"effective_coordination_number": 5.28, "oxygen_bond_angstrom": 2.219, "share_of_its_oxygens_on_Si": 0.59, "share_of_its_oxygens_on_Hf": 0.65}}, "Si_O_Si_bridges": 41, "oxygens_on_one_Si": 13, "O_O_bonds": 0}, "structure_from_the_learned_potentials": {"cell_angstrom": [10.5, 10.5, 28.0], "elements": "O O Si Si O O O O O Si O O O Si Si Si O O Si O Si O O Si O Si O Si O O O O O O O Si Si O Si O Si Si Si O O O Si Si O Si O O O O Si O O Si O O O O O O Si O O O O O Si O Hf O O O O Hf Hf Hf O O O O O Hf O Hf O Hf O O O O Hf Hf O O Hf O O O Hf Hf Hf O O O O Hf O O Hf O O Hf Hf O O O O O O O O Hf O Hf O O O O Hf O O O Hf Hf O Hf O O Hf O O Tm Tm O Tm O O Tm O O", "tags": "0101110001010011111010110011101101100000001000010100000110111011010100112212122211112121211122221212111212221122211211221221111211121221222112121111111111", "positions_angstrom": [[4.548, 9.423, 6.408], [9.977, 3.723, 9.277], [1.286, 8.733, 9.017], [0.656, 2.716, 9.802], [2.871, 6.831, 15.247], [4.212, 2.296, 11.266], [8.358, 1.677, 8.578], [8.595, 7.397, 7.872], [8.01, 4.345, 7.684], [5.012, 5.39, 9.973], [7.079, 8.586, 5.919], [10.471, 2.172, 11.168], [4.397, 6.359, 8.795], [4.321, 5.8, 7.299], [4.184, 2.725, 12.879], [4.339, 7.43, 15.545], [8.737, 8.762, 10.245], [6.574, 5.717, 10.387], [9.36, 2.633, 12.284], [0.946, 1.65, 8.56], [9.329, 7.607, 9.341], [2.76, 8.645, 8.33], [5.956, 1.333, 9.812], [10.45, 6.29, 12.01], [8.089, 6.135, 5.692], [7.242, 4.876, 6.339], [5.493, 3.515, 13.51], [4.703, 2.389, 9.731], [4.188, 1.373, 13.713], [6.336, 0.711, 5.436], [2.279, 9.034, 12.927], [3.866, 5.329, 11.115], [6.229, 2.314, 7.476], [4.186, 8.954, 15.007], [0.135, 7.855, 12.068], [0.662, 1.818, 6.95], [0.393, 9.435, 6.342], [3.767, 2.085, 8.41], [6.037, 2.273, 5.878], [2.039, 2.406, 6.374], [8.977, 3.139, 8.147], [6.831, 1.205, 8.476], [0.971, 9.249, 12.012], [0.237, 0.528, 6.044], [6.647, 10.227, 7.855], [4.456, 2.57, 5.737], [3.451, 2.866, 6.993], [6.446, 7.381, 13.251], [1.895, 8.942, 5.901], [2.501, 4.49, 11.448], [9.952, 2.892, 6.865], [6.951, 3.549, 5.367], [3.434, 4.455, 7.275], [9.718, 8.455, 5.749], [8.378, 7.651, 6.284], [5.218, 3.887, 9.443], [2.018, 3.513, 10.214], [3.227, 8.516, 6.756], [10.432, 10.313, 12.638], [8.323, 1.467, 12.612], [2.838, 3.689, 12.826], [3.613, 6.975, 6.428], [1.734, 8.891, 17.046], [9.134, 6.202, 10.83], [6.135, 9.835, 6.358], [8.409, 3.9, 11.724], [0.512, 7.299, 9.194], [7.106, 5.886, 12.824], [0.296, 9.447, 7.956], [5.799, 5.492, 6.733], [7.768, 5.347, 11.419], [1.405, 9.485, 10.447], [1.404, 0.026, 21.104], [5.239, 8.781, 20.624], [9.562, 7.658, 17.412], [0.036, 0.03, 22.576], [0.416, 4.88, 16.419], [9.241, 1.776, 22.204], [1.404, 7.027, 21.102], [9.241, 8.775, 22.206], [3.433, 2.105, 17.621], [4.8, 7.35, 17.079], [6.586, 0.124, 18.923], [6.153, 1.472, 16.557], [5.284, 7.03, 22.582], [2.471, 0.428, 17.144], [8.096, 0.026, 22.632], [5.24, 5.332, 18.381], [2.516, 1.776, 20.82], [9.652, 4.557, 14.986], [5.643, 4.709, 16.518], [2.025, 0.082, 15.128], [0.037, 7.029, 22.577], [8.096, 3.527, 22.631], [3.989, 8.775, 22.208], [6.653, 7.027, 21.109], [3.328, 5.171, 18.107], [10.489, 5.282, 20.619], [0.284, 8.754, 18.471], [7.764, 1.777, 20.82], [1.051, 3.466, 18.977], [8.68, 2.292, 17.822], [1.8, 8.582, 15.052], [1.404, 3.527, 21.103], [5.687, 8.795, 18.305], [8.095, 7.026, 22.633], [5.285, 0.028, 22.581], [7.765, 5.278, 20.819], [4.222, 10.152, 17.975], [5.176, 1.732, 18.343], [7.767, 8.776, 20.82], [5.285, 3.528, 22.583], [3.988, 5.276, 22.209], [10.216, 2.926, 13.679], [8.194, 5.982, 15.461], [3.989, 1.775, 22.209], [6.489, 4.799, 14.858], [6.338, 6.98, 19.013], [10.49, 8.781, 20.62], [5.238, 5.281, 20.625], [5.596, 6.78, 14.585], [0.036, 3.528, 22.575], [2.844, 3.527, 22.631], [1.228, 6.997, 19.008], [0.702, 1.554, 16.672], [10.416, 1.781, 18.5], [6.004, 3.52, 18.93], [6.654, 0.026, 21.109], [10.314, 8.717, 14.965], [9.459, 10.331, 18.284], [6.402, 10.429, 13.068], [2.844, 0.026, 22.631], [8.588, 7.99, 15.772], [10.489, 1.781, 20.618], [2.518, 8.777, 20.816], [1.381, 0.156, 18.928], [9.24, 5.276, 22.205], [6.652, 3.527, 21.109], [5.238, 1.782, 20.625], [1.416, 5.208, 18.125], [8.5, 0.457, 15.315], [2.843, 7.026, 22.63], [7.878, 0.564, 17.245], [2.516, 5.277, 20.818], [9.947, 5.707, 13.39], [0.026, 0.851, 14.703], [6.713, 1.535, 14.359], [7.771, 8.204, 13.703], [8.254, 9.808, 12.223], [7.141, 9.001, 16.837], [7.927, 3.439, 14.903], [4.392, 9.812, 13.104], [1.274, 5.522, 11.572], [5.46, 8.064, 12.245]]}, "structure_after_r2SCAN": {"cell_angstrom": [10.5, 10.5, 28.0], "elements": "O O Si Si O O O O O Si O O O Si Si Si O O Si O Si O O Si O Si O Si O O O O O O O Si Si O Si O Si Si Si O O O Si Si O Si O O O O Si O O Si O O O O O O Si O O O O O Si O Hf O O O O Hf Hf Hf O O O O O Hf O Hf O Hf O O O O Hf Hf O O Hf O O O Hf Hf Hf O O O O Hf O O Hf O O Hf Hf O O O O O O O O Hf O Hf O O O O Hf O O O Hf Hf O Hf O O Hf O O Tm Tm O Tm O O Tm O O", "tags": "0101110001010011111010110011101101100000001000010100000110111011010100112212122211112121211122221212111212221122211211221221111211121221222112121111111111", "positions_angstrom": [[4.548, 9.423, 6.408], [9.998, 3.752, 9.235], [1.286, 8.733, 9.017], [0.669, 2.74, 9.771], [2.768, 6.689, 14.911], [4.082, 2.174, 11.209], [8.358, 1.677, 8.578], [8.595, 7.397, 7.872], [8.01, 4.345, 7.684], [5.023, 5.39, 9.958], [7.079, 8.586, 5.919], [10.465, 2.148, 11.087], [4.397, 6.359, 8.795], [4.321, 5.8, 7.299], [4.086, 2.665, 12.805], [4.213, 7.285, 15.298], [8.698, 8.755, 10.18], [6.613, 5.729, 10.198], [9.296, 2.578, 12.15], [0.946, 1.65, 8.56], [9.319, 7.566, 9.347], [2.76, 8.645, 8.33], [5.954, 1.333, 9.805], [10.432, 6.282, 11.888], [8.089, 6.135, 5.692], [7.242, 4.876, 6.339], [5.432, 3.453, 13.304], [4.682, 2.363, 9.736], [4.118, 1.326, 13.656], [6.336, 0.711, 5.436], [2.203, 8.934, 12.768], [3.895, 5.329, 11.116], [6.229, 2.314, 7.476], [4.095, 8.828, 14.817], [0.025, 7.856, 11.951], [0.662, 1.818, 6.95], [0.393, 9.435, 6.342], [3.767, 2.085, 8.41], [6.037, 2.273, 5.878], [2.039, 2.406, 6.374], [8.977, 3.139, 8.147], [6.831, 1.205, 8.476], [0.888, 9.237, 11.916], [0.237, 0.528, 6.044], [6.647, 10.227, 7.855], [4.456, 2.57, 5.737], [3.451, 2.866, 6.993], [6.324, 7.293, 13.042], [1.895, 8.942, 5.901], [2.5, 4.528, 11.404], [9.952, 2.892, 6.865], [6.951, 3.549, 5.367], [3.434, 4.455, 7.275], [9.718, 8.455, 5.749], [8.378, 7.651, 6.284], [5.207, 3.861, 9.488], [2.012, 3.568, 10.157], [3.227, 8.516, 6.756], [10.372, 10.32, 12.507], [8.217, 1.443, 12.409], [2.774, 3.668, 12.756], [3.613, 6.975, 6.428], [1.633, 8.692, 16.821], [9.136, 6.189, 10.661], [6.135, 9.835, 6.358], [8.398, 3.865, 11.532], [0.512, 7.299, 9.194], [7.036, 5.821, 12.619], [0.296, 9.447, 7.956], [5.799, 5.492, 6.733], [7.769, 5.314, 11.254], [1.372, 9.546, 10.389], [1.229, -0.222, 20.851], [5.064, 8.532, 20.372], [9.47, 7.438, 17.135], [-0.14, -0.218, 22.324], [0.312, 4.719, 16.218], [9.066, 1.527, 21.951], [1.228, 6.778, 20.85], [9.066, 8.526, 21.954], [3.308, 1.926, 17.398], [4.623, 7.165, 16.839], [6.454, -0.118, 18.679], [6.015, 1.277, 16.337], [5.109, 6.781, 22.33], [2.353, 0.255, 16.95], [7.92, -0.223, 22.38], [5.091, 5.1, 18.152], [2.34, 1.528, 20.567], [9.542, 4.455, 14.807], [5.531, 4.543, 16.278], [1.928, -0.067, 14.93], [-0.139, 6.781, 22.324], [7.92, 3.278, 22.378], [3.813, 8.526, 21.955], [6.477, 6.778, 20.856], [3.182, 4.948, 17.849], [10.313, 5.034, 20.367], [0.17, 8.524, 18.23], [7.588, 1.528, 20.568], [0.898, 3.206, 18.737], [8.516, 2.065, 17.582], [1.684, 8.442, 14.852], [1.228, 3.278, 20.85], [5.523, 8.564, 18.081], [7.92, 6.777, 22.381], [5.109, -0.22, 22.329], [7.589, 5.029, 20.567], [4.078, 9.954, 17.775], [5.031, 1.506, 18.126], [7.591, 8.527, 20.568], [5.109, 3.28, 22.33], [3.812, 5.027, 21.956], [10.124, 2.841, 13.548], [8.094, 5.887, 15.223], [3.813, 1.527, 21.957], [6.411, 4.716, 14.661], [6.184, 6.744, 18.758], [10.314, 8.532, 20.368], [5.062, 5.033, 20.373], [5.491, 6.664, 14.361], [-0.14, 3.279, 22.322], [2.668, 3.279, 22.378], [1.096, 6.78, 18.763], [0.6, 1.394, 16.488], [10.242, 1.55, 18.279], [5.86, 3.29, 18.678], [6.478, -0.223, 20.857], [10.201, 8.645, 14.739], [9.328, 10.091, 17.981], [6.287, 10.374, 12.868], [2.668, -0.222, 22.379], [8.478, 7.882, 15.551], [10.313, 1.533, 20.365], [2.342, 8.528, 20.564], [1.227, -0.071, 18.694], [9.065, 5.028, 21.952], [6.477, 3.278, 20.856], [5.062, 1.533, 20.372], [1.278, 4.968, 17.95], [8.338, 0.259, 15.061], [2.667, 6.778, 22.377], [7.716, 0.337, 17.014], [2.341, 5.028, 20.566], [9.868, 5.619, 13.195], [-0.094, 0.721, 14.582], [6.591, 1.469, 14.196], [7.636, 8.117, 13.502], [8.181, 9.775, 12.134], [6.992, 8.782, 16.609], [7.828, 3.334, 14.715], [4.287, 9.758, 12.945], [1.316, 5.611, 11.486], [5.324, 7.969, 12.044]]}, "notes_on_the_results": {"known_limit": "Where our DFT code holds a lanthanide's 4f shell in the core, it uses pslibrary's PAW files with an added f projector. That projector was set by agreement with VASP, so a repeat in VASP isn't wholly independent. "}, "run_times": ["melt and quench of 2 cells with the learned potential PET-MAD, 64 runs (154 atoms): 1,906 to 5,126 s each on 4 vCPUs (AMD EPYC, Intel Xeon).", "r²SCAN relaxation in our DFT code, 128 runs (154 atoms): 114 to 823 s each on 16 vCPUs (AMD EPYC, Intel Xeon).", "HSE06 single point in our DFT code, 4 runs (154 atoms): 477 to 564 s each on 16 vCPUs (AMD EPYC)."]}